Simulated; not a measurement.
{"formula": "CuC2N3", "space_group": "Cmcm", "property": "phonon spectrum", "method": {"name": "harmonic phonons by finite displacements in r²SCAN+rVV10", "program": "The DFT code for the forces and phonopy 4.13 for the dynamical matrices, with our own scripts for the force constants, their interpolation and the sums", "known_error": "In our tests of r²SCAN on insulators without moments, the highest optical frequency at Γ, without any longitudinal shift, was typically 1.3% from the measured one (91 crystals) and the entropy at 298 K 1.2% (62), with nine in ten within about 6 and 4%, but one soft polar mode was 30% too low. Those tests had phonopy's usual interpolation, and not this one, which hasn't been tested against measurement. It's least sure for the softest sound waves, which it can make too stiff or too soft, and so for the displacements, above all in layers, chains or molecules."}, "notes": ["The force constants are from frozen waves at 12 distinct wavevectors, on a superlattice that is at least 11 Å across.", "The LO–TO splitting is from Born charges and ε∞ found by perturbation theory with r²SCAN.", "The sums over the modes are given whether or not the crystal survives to each temperature, and leave out anharmonicity and thermal expansion.", "An instability between the calculated wavevectors could be missed, as could a weak one to a uniform strain.", "The Debye temperature is that of a Debye spectrum with the same mean frequency, and can lie far from the usual one, which rests on the sound waves.", "Wavevectors q are in the reciprocal axes of the conventional cell. After ≡ comes the shortest equivalent one.", "The remaining notes are on the crystal's structure and ground state.", "The gap in r²SCAN+rVV10 is typically 20 to 30% too narrow, by our tests."], "caution": "Some of these results are doubtful; see the notes after them.", "structure": {"cell": {"a": 3.37, "b": 5.791, "c": 15.611}, "sites": [["Cu", "4a", 0, 0, 0], ["C", "8f", 0, 0.1842, 0.1767], ["N", "4c", 0, 0.2846, 0.25], ["N", "8f", 0, 0.1197, 0.1059]], "relaxed_in": "r²SCAN+rVV10", "starting_structure": "a calculated one from the Materials Cloud three-dimensional crystals database, as copied in the data set Massive Atomic Diversity"}, "values": {"has_imaginary_modes": null, "highest_frequency_cm-1": 2397, "optical_frequencies_at_gamma_cm-1": [14, 20, 43, 52, 92, 97, 116, 117, 127, 182, 189, 197, 244, 254, 361, 363, 458, 458, 479, 479, 491, 498, 498, 632, 640, 1017, 1018, 1467, 1489, 2320, 2349, 2351, 2397], "frequencies_at_zone_boundary_cm-1": {"q = (0, 0, 1/2)": [6, 6, 19, 19, 37, 37, 62, 62, 106, 106, 156, 156, 186, 186, 202, 202, 282, 282, 453, 453, 458, 458, 480, 480, 498, 498, 636, 636, 1017, 1017, 1488, 1488, 2350, 2350, 2396, 2396], "q = (1/2, 1/2, 0)": [25, 47, 48, 52, 52, 110, 125, 143, 164, 181, 190, 208, 209, 240, 244, 256, 266, 358, 365, 485, 486, 486, 486, 491, 520, 521, 638, 645, 1004, 1008, 1462, 1475, 2263, 2273, 2321, 2323], "q = (1, 0, 0) ≡ (0, 1, 0)": [42, 44, 45, 56, 68, 95, 98, 124, 133, 155, 191, 200, 206, 211, 251, 268, 279, 370, 373, 465, 465, 492, 502, 506, 506, 508, 648, 655, 1008, 1011, 1462, 1474, 2269, 2273, 2330, 2330], "q = (1, 0, 1/2) ≡ (0, 1, 1/2)": [44, 44, 54, 54, 97, 97, 122, 122, 128, 128, 203, 203, 209, 209, 249, 249, 300, 300, 458, 458, 465, 465, 504, 504, 506, 506, 652, 652, 1010, 1010, 1468, 1468, 2271, 2271, 2330, 2330], "q = (1/2, 1/2, 1/2)": [47, 47, 51, 51, 83, 83, 149, 149, 170, 170, 201, 201, 218, 218, 246, 246, 286, 286, 452, 452, 486, 486, 486, 486, 520, 520, 642, 642, 1005, 1005, 1469, 1469, 2268, 2268, 2322, 2322]}, "dispersion_cm-1": {"(ζ, 0, 0)": {"ζ = 0": [0, 0, 0, 14, 20, 43, 56, 92, 97, 116, 117, 127, 182, 197, 201, 244, 254, 361, 363, 458, 474, 479, 479, 491, 498, 498, 632, 640, 1017, 1018, 1467, 1489, 2320, 2349, 2351, 2397], "ζ = 1/2*": [29, 49, 52, 52, 57, 121, 147, 156, 156, 166, 178, 205, 222, 233, 247, 257, 258, 358, 365, 487, 488, 489, 489, 492, 517, 518, 637, 644, 1004, 1007, 1463, 1475, 2265, 2270, 2322, 2322], "ζ = 1": [42, 44, 45, 56, 68, 95, 98, 124, 133, 155, 191, 200, 206, 211, 251, 268, 279, 370, 373, 465, 465, 492, 502, 506, 506, 508, 648, 655, 1008, 1011, 1462, 1474, 2269, 2273, 2330, 2330]}, "(0, ζ, 0)": {"ζ = 0": [0, 0, 0, 14, 20, 43, 52, 92, 102, 116, 117, 127, 182, 189, 197, 254, 258, 361, 366, 458, 458, 479, 479, 491, 498, 498, 632, 648, 1018, 1021, 1467, 1489, 2320, 2351, 2352, 2397], "ζ = 1/2*": [36, 37, 41, 53, 60, 69, 78, 110, 126, 127, 160, 170, 193, 198, 227, 259, 268, 364, 369, 461, 462, 487, 492, 498, 502, 502, 644, 652, 1012, 1016, 1466, 1478, 2292, 2316, 2341, 2342], "ζ = 1": [42, 44, 45, 56, 68, 95, 98, 124, 133, 155, 191, 200, 206, 211, 251, 268, 279, 370, 373, 465, 465, 492, 502, 506, 506, 508, 648, 655, 1008, 1011, 1462, 1474, 2269, 2273, 2330, 2330]}, "(0, 0, ζ)": {"ζ = 0": [0, 0, 0, 14, 20, 44, 52, 92, 97, 116, 117, 127, 182, 189, 202, 244, 254, 361, 363, 458, 458, 479, 480, 491, 498, 498, 632, 640, 1017, 1018, 1486, 1489, 2349, 2351, 2395, 2397], "ζ = 1/4*": [3, 9, 10, 23, 27, 43, 47, 84, 97, 114, 136, 140, 183, 188, 195, 233, 262, 314, 411, 458, 458, 479, 480, 481, 498, 498, 634, 639, 1017, 1017, 1487, 1489, 2349, 2351, 2395, 2397], "ζ = 1/2": [6, 6, 19, 19, 37, 37, 62, 62, 106, 106, 156, 156, 186, 186, 202, 202, 282, 282, 453, 453, 458, 458, 480, 480, 498, 498, 636, 636, 1017, 1017, 1488, 1488, 2350, 2350, 2396, 2396]}}, "density_of_states": {"bin_width_cm-1": 200, "percent_of_modes": [34, 17, 21, 6, 0, 6, 0, 6, 0, 0, 0, 11]}, "mean_frequency_cm-1": 613, "mean_frequency_by_element_cm-1": {"Cu": 148, "C": 842, "N": 615}, "debye_temperature_of_the_mean_frequency_K": 1176, "widest_gap_cm-1": 771, "branch_groups": [{"branches": 26, "range_cm-1": [0, 521], "kinetic_energy_percent": {"N": 47, "C": 30, "Cu": 23}}, {"branches": 2, "range_cm-1": [632, 655], "kinetic_energy_percent": {"C": 61, "N": 37}}, {"branches": 2, "range_cm-1": [1003, 1021], "kinetic_energy_percent": {"N": 77, "C": 22}}, {"branches": 2, "range_cm-1": [1462, 1489], "kinetic_energy_percent": {"N": 98}}, {"branches": 4, "range_cm-1": [2260, 2397], "kinetic_energy_percent": {"C": 64, "N": 36}}], "zero_point_energy_meV_per_atom": 114.0, "vibrational_free_energy_meV_per_atom": {"50 K": 113, "100 K": 110, "200 K": 98, "298 K": 79, "600 K": -10, "1000 K": -176}, "vibrational_entropy_J_per_K_mol_atoms": {"50 K": 3.3, "100 K": 7.9, "200 K": 15.5, "298 K": 21.5, "600 K": 34.4, "1000 K": 45.3}, "isochoric_heat_capacity_J_per_K_mol_atoms": {"50 K": 4.7, "100 K": 8.6, "200 K": 13.6, "298 K": 16.4, "600 K": 20.1, "1000 K": 22.3}, "isochoric_specific_heat_at_298_K_J_per_g_K": 0.758, "mean_on_site_force_constant_N_per_m": {"Cu": 184, "C": 946, "N": 670}, "rms_displacement_along_one_axis_at_298_K_Å": null, "rms_displacement_along_one_axis_at_0_K_Å": null, "rms_displacement_by_axis_at_298_K_Å": null}, "measured": ["Measured: highest zone-centre phonon 2294 cm⁻¹ (powder, Raman and infrared spectroscopy)."], "ground_state": {"method": "r²SCAN+rVV10", "program": "dft", "energy_above_hull_meV_per_atom": 346, "magnetic_order": "none"}, "notes_on_the_results": {"notes": ["For the interpolation, each force constant, apart from the dipoles' part, which is summed by Ewald's method, is shared among its pair's periodic images, with weights that fall as the seventh power of their distance, and the shares are then adjusted to meet Born and Huang's conditions of rotational invariance and zero stress. That leaves the modes at the superlattice's own wavevectors as they were calculated.", "The mode of 6 cm⁻¹ at q = (0, 0, 1/2) is within the calculation's noise of zero, and so might be imaginary.", "The optical frequencies at Γ are without the shift of the longitudinal modes, which takes none above the highest.", "The zone's boundary is listed only where a wave doubles the cell. The softest mode there has 43% of its kinetic energy on Cu, 37% on N and 20% on C, and moves the atoms mostly along a. N moves furthest.", "A mode at Γ or on the zone's boundary is too soft, beside the calculation's noise, to be sure of its frequency or that it's real, so the displacements are unsettled and may be far off, and the sums at 50 to 200 K are less sure than the rest.", "The dispersion's lines are in the reciprocal axes of the conventional cell, and run from Γ up to the wave that doubles the primitive cell. A point with * is interpolated, which is least sure for the lowest branches, and can make a real mode imaginary, or an imaginary one real. At ζ = 0 the longitudinal modes have their shift for that direction."]}, "run_times": {"this_property": ["r²SCAN+rVV10 single point (12 atoms, 192 k-points): 17 s on 4 vCPUs (AMD EPYC).", "r²SCAN+rVV10 single point, 33 runs: from 8 s (12 atoms, 192 k-points) to 30 s (24 atoms, 96 k-points) on 16 vCPUs (AMD EPYC), summing to 8.7 min.", "r²SCAN+rVV10 single point, 65 runs: from 11 s (24 atoms, 96 k-points) to 54 s (72 atoms, 32 k-points) on 16 vCPUs (AMD EPYC), summing to 34 min.", "r²SCAN DFPT permittivity and Born charges with their ground state (12 atoms, 128 k-points, further k-points of its own for the field's response): 31 s on 4 vCPUs (AMD EPYC 9R45).", "phonopy, phonon spectrum and thermal properties from given force constants (12 atoms): 4 s on 4 vCPUs (AMD EPYC).", "phonopy, phonon spectrum and thermal properties from given force constants (12 atoms): 18 s on 1 vCPU (Intel Xeon).", "phonopy, phonon density of states from given force constants (12 atoms): 5 s on 1 vCPU (Intel Xeon).", "phonopy, phonon dispersion from given force constants (12 atoms): 1 s on 1 vCPU (Intel Xeon).", "Together these used 11 vCPU-hours."]}}